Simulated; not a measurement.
{"step": "AlH* → Al* + H*", "face": "θ-CuAl₂(001)", "about": "Part of a network of reactions for the thermal atomic layer deposition of CuAl2 on itself. The slab was cut from the crystal at rev-vdW-DF2's lattice (a = 6.044, c = 4.870 Å), and is 7.1 Å thick, with its lowest 55% of atoms held and Al outermost. In rev-vdW-DF2 it had the lowest surface energy of 29 endings of 9 low-index faces that aren't polar, each in its smallest cell, at chemical potentials midway between those of the film's equilibria with its two neighbouring solids. In rev-vdW-DF2's tests of this slab with Cl, CO and an adatom, a finer k-mesh than the energies' moved an energy of adsorption by up to 0.07 eV (5.8%), a wider cell (where the site was the same) by 0.02 eV (1.8%), and more held layers by 0.10 eV (8.0%), where the percentages are of those energies' mean size. The film is taken to be this form of the crystal, though it may grow in another, or be amorphous.", "method": "Plane-wave PAW DFT in our DFT code. rev-vdW-DF2 made the structures and vibrations, from starts that learned potentials proposed, and r²SCAN+rVV10, optB88-vdW and RPBE are single points on those structures. optB88-vdW is close kin to rev-vdW-DF2, so their agreement shows little, and RPBE has no dispersion, so it binds large fragments too weakly. A star marks what is adsorbed. Each fragment is alone in its cell on a clean face, where a film that grows is crowded and rough. Energies are electronic, with no zero-point energy unless they say so. The slab is Al64Cu24, with its lowest 48 atoms held, in a cell of 1.46 nm² by 22.5 Å, with a dipole correction. Its k-mesh is 3×3 for structures and 3×3 for energies, which are extrapolated from a Gaussian smearing of 0.2 eV. Each energy had a search for lower electronic states. rev-vdW-DF2's also tested for a magnet, and the other methods have spin only where it found one. Wavenumbers are with the slab held still, so by the reduced mass the stretch of a bond to one of its atoms is too low, by up to about half where that atom is much the lighter. Reactants and products are each at their lowest found, and apart, from runs that aren't among those timed here. Atoms count as bonded within 1.22 times the sum of their covalent radii plus 0.1 Å, and hollows of different stacking aren't told apart.", "search": "The learned potential PET-MAD began 18 scans and 40 guesses with the bonds half made, and refined the lowest, which it also tried at 24 other places. Another learned potential climbed from 32 copies of the lowest tops. DFT tried 4 of the lowest paths, and a lower one may exist. Moves between sites and conformers are taken to be faster than the step. One calculator jumped between all these structures, which is the likely cause of any warning on its trajectory's energy.", "known_errors": ["Against 15 barriers of small molecules on Ru, Rh, Ir and NiAl, derived from measurements (three are those of functionals that match molecular beams, one of them RPBE), the mean absolute error was 0.41 eV (46% of the mean size) in rev-vdW-DF2, 0.50 (55%) in r²SCAN+rVV10, 0.35 (39%) in optB88-vdW and 0.16 (18%) in RPBE. On average rev-vdW-DF2 put the 7 from the gas 0.56 eV (77%) too low, the 5 splittings on the surface 0.29 eV (31%) too low and the 3 recombinations 0.28 eV (22%) too high. In rev-vdW-DF2, 29 differences between them of over 0.2 eV (0.87 on average) were 58% off, and 86% had the right sign. So rev-vdW-DF2 missed our pass mark (0.2 eV and 25%, with differences under 50% off and 85% right in sign). RPBE met it. Trends between faces are barely tested. No measured case had a halogen, a precursor or a large ligand, or was on Mo or a silicide.", "In all 26 whole reactions that were checked against tabulated enthalpies (of metal halides, carbonyls and RuO₄), all four methods put the way from the gaseous precursor to the film too far uphill, by a mean 1.6 to 1.9 eV a molecule (47% to 57% of the mean size). Their spread doesn't show this error, and how it's shared among the steps is unknown.", "A random 162 steps were searched again on PET-MAD alone, about three times as hard and from another seed. In rev-vdW-DF2 its top was over 0.1 eV lower (about 14% of a typical barrier) in 24, and that much higher in 11. Only 10 of the lower ones were converged saddles that lead to the products, and those were at most 0.5 eV lower.", "As a test of the program alone, VASP made r²SCAN+rVV10 single points on the same structures for 1099 steps of smaller fragments without spin. Its barriers differed from our DFT code's by a mean 0.004 eV (0.6% of their mean size), and by at most 0.03."], "outcome": "The top is a saddle that was converged on DFT's forces, with a negative curvature along its mode. DFT relaxations from its two sides gave the structures before and after it. Those could stop at 0.05 eV/Å, so either may be a shelf and no true minimum.", "top_above_the_reactants_eV": {"rev-vdW-DF2": 0.43, "r²SCAN+rVV10": 0.55, "optB88-vdW": 0.43, "RPBE": 0.4, "range": "0.15 eV, 33% of their mean size (0.12 eV without RPBE)"}, "reaction_energy_eV": {"rev-vdW-DF2": 0.03, "r²SCAN+rVV10": 0.09, "optB88-vdW": 0.0, "RPBE": -0.03, "range": "0.12 eV, of values near zero (0.09 eV without RPBE)", "signs": "too near zero to tell"}, "rates": {"about": "By transition-state theory, at kT/h over the highest in free energy of the top and the two sides, with no tunnelling, diffusion or count of equivalent paths. Where two fragments meet, a constant is per site, and is to be multiplied by both coverages. The adsorbate's atoms vibrate harmonically on a rigid slab, with imaginary modes and those under 50 cm⁻¹ raised to that, which understates the entropy of what is loosely bound.", "°C": [200, 300, 400], "forward": {"rev-vdW-DF2_zero_point_change_to_the_top_eV": -0.06, "rev-vdW-DF2_prefactor_over_the_top_at_300_°C_per_s": "1.2e+13", "log10_rate_constant_per_s": {"rev-vdW-DF2": [9.1, 9.8, 10.4], "r²SCAN+rVV10": [7.8, 8.8, 9.5], "optB88-vdW": [9.1, 9.8, 10.4], "RPBE": [9.4, 10.1, 10.6], "range": [1.6, 1.3, 1.1], "range_without_RPBE": [1.3, 1.0, 0.9]}}, "backward": {"rev-vdW-DF2_zero_point_change_to_the_top_eV": -0.05, "rev-vdW-DF2_prefactor_over_the_top_at_300_°C_per_s": "8.2e+12", "log10_rate_constant_per_s": {"rev-vdW-DF2": [9.1, 9.8, 10.3], "r²SCAN+rVV10": [8.5, 9.3, 9.8], "optB88-vdW": [8.8, 9.6, 10.1], "RPBE": [8.8, 9.5, 10.0], "range": [0.6, 0.5, 0.5], "range_without_RPBE": [0.6, 0.5, 0.5]}}}, "in_rev-vdW-DF2": {"apart": {"AlH*": "Al to 4 Al and 1 Cu; H to 1 Al", "Al*": "Al to 4 Al and 1 Cu", "H*": "H to 1 Al"}, "along_the_path": {"before": {"eV_against_the_top_on_the_structures_mesh": -0.43, "parting_Al1–H2_Å": 1.79, "bonded": "Al to 4 Al and 1 Cu; H to 1 Al"}, "top": {"eV_against_the_top_on_the_structures_mesh": 0.0, "parting_Al1–H2_Å": 2.84, "bonded": "Al to 4 Al and 1 Cu; H to 1 Al"}, "after": {"eV_against_the_top_on_the_structures_mesh": -0.02, "parting_Al1–H2_Å": 3.13, "bonded": "Al to 4 Al and 1 Cu; H to 2 Al"}}, "at_the_top": {"bonds_to_the_slab_Å": {"Al1–Cu(s)": [2.65], "Al1–Al(s)": [2.69, 2.69, 2.71, 2.82], "H2–Al(s)": [1.71]}, "bader_charge_e": -0.58, "bader_charges_e": {"Al1": 0.17, "H2": -0.75}, "work_function_eV": {"clean": 4.06, "with_it": 4.24}, "d_band_centre_of_the_bonded_atoms_when_clean_eV": -3.8, "largest_move_of_a_slab_atom_Å": 0.4, "wavenumbers_cm-1": "295i 165 180 199 478 1324", "structure_Å": "Al1 0.00 0.00 1.65; H2 -1.64 2.30 1.43; Cu(s) -0.20 0.06 -0.99; Al(s) 0.96 2.07 0.22; Al(s) 1.95 -1.00 0.08; Al(s) -2.21 1.15 0.32; Al(s) -1.19 -1.97 0.21"}}, "run_times": ["a search for a fragment's poses with the learned potential PET-MAD (90 atoms): 91 s on 16 vCPUs (AMD EPYC).", "a search for a step's saddles with the learned potential PET-MAD (90 atoms): 531 s on 16 vCPUs (AMD EPYC).", "rev-vdW-DF2 search for a saddle and its ends in our DFT code, with the learned potential PET-MAD choosing the steps, 2 runs (90 atoms): 387 to 1,146 s each on 16 vCPUs (AMD EPYC).", "rev-vdW-DF2 relaxation of a slab in our DFT code (88 atoms): 45 s on 16 vCPUs (AMD EPYC).", "rev-vdW-DF2 single point on a slab in our DFT code, with a search for lower electronic states, 3 runs (88 to 90 atoms): 23 to 270 s each on 16 vCPUs (AMD EPYC).", "r²SCAN+rVV10 single point on a slab in our DFT code, with a search for lower electronic states, 2 runs (88 to 90 atoms): 96 to 130 s each on 16 vCPUs (AMD EPYC).", "optB88-vdW single point on a slab in our DFT code, with a search for lower electronic states, 2 runs (88 to 90 atoms): 29 to 45 s each on 16 vCPUs (AMD EPYC).", "RPBE single point on a slab in our DFT code, with a search for lower electronic states, 2 runs (88 to 90 atoms): 28 to 40 s each on 16 vCPUs (AMD EPYC).", "searches for saddles and their ends with a learned potential, and not DFT (90 atoms): 20 s on one shared H100.", "rev-vdW-DF2 force constants of an adsorbate by finite differences in our DFT code (90 atoms): 290 s on 16 vCPUs (AMD EPYC)."]}